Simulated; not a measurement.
{"formula": "IrB", "space_group": "P4/nmm", "property": "orbital make-up of the electronic states", "method": {"name": "r²SCAN, with Löwdin's projections of the states", "program": "our DFT code", "known_error": "In our tests on 61 crystals, our DFT code and VASP agreed within 0.05 eV on a centre and 1 point on a share nine times in ten, but another choice of orbitals often changes a share by 10 to 60% of itself, and typically moves a centre by 0.1 eV, or by 0.3 for an early metal's d and 0.7 for a metal's p."}, "notes": ["Our DFT code projects the states on free atoms' orbitals, made orthogonal by Löwdin's method, and our own script averages over energy, so counts and shares are approximate.", "A shell's centre is the mean energy of the middle 80% of its filled states, over all its element's atoms, and its marks are the means around their 10% and 90% points. Its count includes its share of the bonds, so a formally empty shell has one too.", "Energies are from the Fermi level, and states are counted down to −12 eV, or −17 for B 2p. A shell may have gaps between its marks, so its centre is a mean and needn't be a level. Weight in a distant band can pull a mark far out, and the centre too.", "Densities of states are of both spins, and are converged to about 5%, except beside narrow peaks and in dips. Those at the Fermi level are averaged over about 0.1 eV, so beside a steep edge they take in its tail.", "The rest of the states lies in shells that aren't named, such as most elements' outer s, or in no orbital, as between the atoms. Most metals' empty p shells aren't projected on, so their neighbours' counts and shares take in part of that weight.", "These states are calculated without spin–orbit coupling, which would split Ir 5d."], "values": {"filled_shells": {"Ir 5d": {"electrons_per_atom": 7.7, "centre_eV": -4.03, "lower_mark_eV": -7.1, "upper_mark_eV": -1.2}, "B 2p": {"electrons_per_atom": 2.4, "centre_eV": -6.18, "lower_mark_eV": -11.2, "upper_mark_eV": -1.8}}, "states_at_the_fermi_level_per_eV_per_atom": 0.29, "mean_states_per_eV_per_atom_in_ranges_from_the_fermi_level": {"−1.5 to 0 eV": 0.47, "−0.3 to 0 eV": 0.31, "0 to 0.3 eV": 0.28, "0 to 1.5 eV": 0.37}, "shares_at_the_fermi_level_percent": {"Ir 5d": 69, "B 2p": 18, "the rest": 13}, "states_at_the_fermi_level_per_eV_per_atom_of_its_element": {"Ir 5d": 0.4, "B 2p": 0.1}}, "structure": {"origin_choice": 2, "cell": {"a": 2.861, "c": 5.22}, "sites": [["Ir", "2c", 0.25, 0.25, 0.3011], ["B", "2a", 0.75, 0.25, 0]], "relaxed_in": "r²SCAN", "starting_structure": "a calculated one from the Alexandria database"}, "ground_state": {"method": "r²SCAN", "program": "our DFT code", "energy_above_hull_meV_per_atom": 44, "magnetic_order": "none"}, "notes_on_the_results": {"notes": ["Within 1.5 eV of the Fermi level the density of states, per eV and atom and averaged over about 0.1 eV, is highest (0.77) at −1.35 eV. It stays above half of that from −2.28 to −0.88 eV, which reaches beyond those 1.5 eV. Within 1.5 eV of the Fermi level it is lowest (0.14) at the upper end of that range.", "The remaining notes are on the crystal's structure and ground state.", "The crystal lies 44 meV per atom above another structure of this formula, one built by analogy with a form of CoB, in space group Cmcm."]}, "run_times": {"this_property": ["Our DFT code, r²SCAN single point with density of states (4 atoms, 1,008 k-points, 6,877-point k-mesh for the density of states): 14 s on 4 vCPUs (AMD EPYC)."]}}